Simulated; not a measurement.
{"series": "A free film of monoclinic (P2₁/c) HfO2 with (100) faces, 6 layers of cations thick, at its crystal's own lattice, with n × (O replaced by 2 F) on each face of the cell", "what_changes": "the number n", "about": "These values are gathered from the members' own records, and the series may have further members that aren't given here. A pair of members is compared in the methods that have both. The methods disagree on it if two put it in opposite orders, each by more than any stated margin, and it's otherwise too close to tell if one is within that margin. Signs are counted likewise. A percentage is null where the mean size is within the margin. Agreement between methods doesn't show that they're right.", "quantities": [{"quantity": "the mean surface energy of its two faces, against free HF and H2O at 0 K, in J/m²", "methods_and_checks": ["Single points, in VASP unless another code is named, on r²SCAN+rVV10 structures that the learned potential PET-MAD searched, at 0 K with static nuclei. One-shot HSE06 is HSE06's energy and levels on r²SCAN+rVV10's orbitals, without self-consistency. It hasn't been checked against measurements. A search with twice the effort, from another seed, found a lower form, by over 0.02 J/m², in 3 of 34 films with an ending or moved ions that keep their phase. The largest gain was 0.09 J/m², or 8% of their mean surface energy. The records give the forms so found, but a film with no such start may have missed as much."], "members": [{"member": "n = 1", "r²SCAN+rVV10": 0.638, "r²SCAN": 0.437, "PBEsol": 0.451, "LDA": 0.539, "one-shot HSE06": 0.419, "HSE06": 0.413}, {"member": "n = 2", "note": "It lies on another cut of the crystal than the one that breaks the fewest bonds, on which it ended higher or left its phase. Like films may lie on either cut, and a difference between them can be mainly due to that. The bare film that its change counts from lies on another cut of the crystal, so that change includes rearranging the film from one cut to the other.", "r²SCAN+rVV10": -1.324, "r²SCAN": -1.476, "PBEsol": -1.233, "LDA": -1.373, "one-shot HSE06": -1.343, "HSE06": -1.346}], "agreement": {"margin": 0.02, "all methods": {"on_each_member's_sign": {"agree": 2, "disagree": 0}, "on_each_pair's_order": {"agree": 1, "disagree": 0}}, "r²SCAN against r²SCAN+rVV10": {"on_each_member's_sign": {"agree": 2, "disagree": 0}, "on_each_pair's_order": {"agree": 1, "disagree": 0}, "mean_difference": -0.176, "mean_absolute_difference_as_percent_of_the_mean_size": 18.0, "mean_absolute_difference_in_changes_between_members_as_percent_of_their_mean_size": 2.5}, "PBEsol against r²SCAN+rVV10": {"on_each_member's_sign": {"agree": 2, "disagree": 0}, "on_each_pair's_order": {"agree": 1, "disagree": 0}, "mean_difference": -0.048, "mean_absolute_difference_as_percent_of_the_mean_size": 14.2, "mean_absolute_difference_in_changes_between_members_as_percent_of_their_mean_size": 14.2}, "LDA against r²SCAN+rVV10": {"on_each_member's_sign": {"agree": 2, "disagree": 0}, "on_each_pair's_order": {"agree": 1, "disagree": 0}, "mean_difference": -0.074, "mean_absolute_difference_as_percent_of_the_mean_size": 7.5, "mean_absolute_difference_in_changes_between_members_as_percent_of_their_mean_size": 2.5}, "one-shot HSE06 against r²SCAN+rVV10": {"on_each_member's_sign": {"agree": 2, "disagree": 0}, "on_each_pair's_order": {"agree": 1, "disagree": 0}, "mean_difference": -0.119, "mean_absolute_difference_as_percent_of_the_mean_size": 12.1, "mean_absolute_difference_in_changes_between_members_as_percent_of_their_mean_size": 10.2}, "HSE06 against r²SCAN+rVV10": {"on_each_member's_sign": {"agree": 2, "disagree": 0}, "on_each_pair's_order": {"agree": 1, "disagree": 0}, "mean_difference": -0.124, "mean_absolute_difference_as_percent_of_the_mean_size": 12.6, "mean_absolute_difference_in_changes_between_members_as_percent_of_their_mean_size": 10.3}}}, {"quantity": "the film's energy over the compound's usual crystal, against free HF and H2O at 0 K, in meV per cation", "methods_and_checks": ["Single points, in VASP unless another code is named, on r²SCAN+rVV10 structures that the learned potential PET-MAD searched, at 0 K with static nuclei. One-shot HSE06 is HSE06's energy and levels on r²SCAN+rVV10's orbitals, without self-consistency. It hasn't been checked against measurements. A search with twice the effort, from another seed, found a lower form, by over 0.02 J/m², in 3 of 34 films with an ending or moved ions that keep their phase. The largest gain was 0.09 J/m², or 8% of their mean surface energy. The records give the forms so found, but a film with no such start may have missed as much."], "members": [{"member": "n = 1", "r²SCAN+rVV10": 180.5, "r²SCAN": 123.8, "PBEsol": 127.8, "LDA": 152.7, "one-shot HSE06": 118.4, "HSE06": 117.0}, {"member": "n = 2", "note": "It lies on another cut of the crystal than the one that breaks the fewest bonds, on which it ended higher or left its phase. Like films may lie on either cut, and a difference between them can be mainly due to that. The bare film that its change counts from lies on another cut of the crystal, so that change includes rearranging the film from one cut to the other.", "r²SCAN+rVV10": -374.8, "r²SCAN": -417.6, "PBEsol": -349.0, "LDA": -388.5, "one-shot HSE06": -380.1, "HSE06": -380.9}], "agreement": {"margin": 3.0, "all methods": {"on_each_member's_sign": {"agree": 2, "disagree": 0}, "on_each_pair's_order": {"agree": 1, "disagree": 0}}, "r²SCAN against r²SCAN+rVV10": {"on_each_member's_sign": {"agree": 2, "disagree": 0}, "on_each_pair's_order": {"agree": 1, "disagree": 0}, "mean_difference": -49.8, "mean_absolute_difference_as_percent_of_the_mean_size": 17.9, "mean_absolute_difference_in_changes_between_members_as_percent_of_their_mean_size": 2.5}, "PBEsol against r²SCAN+rVV10": {"on_each_member's_sign": {"agree": 2, "disagree": 0}, "on_each_pair's_order": {"agree": 1, "disagree": 0}, "mean_difference": -13.4, "mean_absolute_difference_as_percent_of_the_mean_size": 14.1, "mean_absolute_difference_in_changes_between_members_as_percent_of_their_mean_size": 14.1}, "LDA against r²SCAN+rVV10": {"on_each_member's_sign": {"agree": 2, "disagree": 0}, "on_each_pair's_order": {"agree": 1, "disagree": 0}, "mean_difference": -20.8, "mean_absolute_difference_as_percent_of_the_mean_size": 7.5, "mean_absolute_difference_in_changes_between_members_as_percent_of_their_mean_size": 2.5}, "one-shot HSE06 against r²SCAN+rVV10": {"on_each_member's_sign": {"agree": 2, "disagree": 0}, "on_each_pair's_order": {"agree": 1, "disagree": 0}, "mean_difference": -33.7, "mean_absolute_difference_as_percent_of_the_mean_size": 12.1, "mean_absolute_difference_in_changes_between_members_as_percent_of_their_mean_size": 10.2}, "HSE06 against r²SCAN+rVV10": {"on_each_member's_sign": {"agree": 2, "disagree": 0}, "on_each_pair's_order": {"agree": 1, "disagree": 0}, "mean_difference": -34.8, "mean_absolute_difference_as_percent_of_the_mean_size": 12.5, "mean_absolute_difference_in_changes_between_members_as_percent_of_their_mean_size": 10.3}}}, {"quantity": "the film's gap, in eV", "methods_and_checks": ["Single points, in VASP unless another code is named, on r²SCAN+rVV10 structures that the learned potential PET-MAD searched, at 0 K with static nuclei. One-shot HSE06 is HSE06's energy and levels on r²SCAN+rVV10's orbitals, without self-consistency. The crystals' ionisation energies in HSE06, one-shot or self-consistent, against 9 from photoemission on oxides and GaN: 7% off on average (our mark is 10%), and 3 are too large in size; the changes between them are 71% off (mark 50%), and 24 of 27 go the right way. This missed our marks. A search with twice the effort, from another seed, found a lower form, by over 0.02 J/m², in 3 of 34 films with an ending or moved ions that keep their phase. The largest gain was 0.09 J/m², or 8% of their mean surface energy. The records give the forms so found, but a film with no such start may have missed as much. One-shot gaps are wider than self-consistent ones by 10% in TiO2, 32% in CeO2, and within 5% of them in our other compounds that had both."], "members": [{"member": "n = 1", "r²SCAN+rVV10": 4.73, "one-shot HSE06": 5.94, "HSE06": 5.84}, {"member": "n = 2", "note": "It lies on another cut of the crystal than the one that breaks the fewest bonds, on which it ended higher or left its phase. Like films may lie on either cut, and a difference between them can be mainly due to that. The bare film that its change counts from lies on another cut of the crystal, so that change includes rearranging the film from one cut to the other.", "r²SCAN+rVV10": 4.67, "one-shot HSE06": 5.9, "HSE06": 5.8}], "agreement": {"margin": 0.05, "all methods": {"on_each_member's_sign": {"agree": 2, "disagree": 0}, "on_each_pair's_order": {"agree": 0, "disagree": 0, "too_close_to_tell": 1}}, "one-shot HSE06 against r²SCAN+rVV10": {"on_each_member's_sign": {"agree": 2, "disagree": 0}, "on_each_pair's_order": {"agree": 0, "disagree": 0, "too_close_to_tell": 1}, "mean_difference": 1.22, "mean_absolute_difference_as_percent_of_the_mean_size": 26.0, "mean_absolute_difference_in_changes_between_members_as_percent_of_their_mean_size": 33.3}, "HSE06 against r²SCAN+rVV10": {"on_each_member's_sign": {"agree": 2, "disagree": 0}, "on_each_pair's_order": {"agree": 0, "disagree": 0, "too_close_to_tell": 1}, "mean_difference": 1.12, "mean_absolute_difference_as_percent_of_the_mean_size": 23.8, "mean_absolute_difference_in_changes_between_members_as_percent_of_their_mean_size": 33.3}}}, {"quantity": "the crystal's ionisation energy through the film's faces, as their mean, in eV", "methods_and_checks": ["Single points, in VASP unless another code is named, on r²SCAN+rVV10 structures that the learned potential PET-MAD searched, at 0 K with static nuclei. One-shot HSE06 is HSE06's energy and levels on r²SCAN+rVV10's orbitals, without self-consistency. The crystals' ionisation energies in HSE06, one-shot or self-consistent, against 9 from photoemission on oxides and GaN: 7% off on average (our mark is 10%), and 3 are too large in size; the changes between them are 71% off (mark 50%), and 24 of 27 go the right way. This missed our marks. A search with twice the effort, from another seed, found a lower form, by over 0.02 J/m², in 3 of 34 films with an ending or moved ions that keep their phase. The largest gain was 0.09 J/m², or 8% of their mean surface energy. The records give the forms so found, but a film with no such start may have missed as much. One-shot gaps are wider than self-consistent ones by 10% in TiO2, 32% in CeO2, and within 5% of them in our other compounds that had both."], "members": [{"member": "n = 1", "r²SCAN+rVV10": 9.11, "one-shot HSE06": 9.84, "HSE06": 9.93}, {"member": "n = 2", "note": "It lies on another cut of the crystal than the one that breaks the fewest bonds, on which it ended higher or left its phase. Like films may lie on either cut, and a difference between them can be mainly due to that. The bare film that its change counts from lies on another cut of the crystal, so that change includes rearranging the film from one cut to the other.", "r²SCAN+rVV10": 7.87, "one-shot HSE06": 8.61, "HSE06": 8.65}], "agreement": {"margin": 0.05, "all methods": {"on_each_member's_sign": {"agree": 2, "disagree": 0}, "on_each_pair's_order": {"agree": 1, "disagree": 0}}, "one-shot HSE06 against r²SCAN+rVV10": {"on_each_member's_sign": {"agree": 2, "disagree": 0}, "on_each_pair's_order": {"agree": 1, "disagree": 0}, "mean_difference": 0.735, "mean_absolute_difference_as_percent_of_the_mean_size": 8.7, "mean_absolute_difference_in_changes_between_members_as_percent_of_their_mean_size": 0.8}, "HSE06 against r²SCAN+rVV10": {"on_each_member's_sign": {"agree": 2, "disagree": 0}, "on_each_pair's_order": {"agree": 1, "disagree": 0}, "mean_difference": 0.8, "mean_absolute_difference_as_percent_of_the_mean_size": 9.4, "mean_absolute_difference_in_changes_between_members_as_percent_of_their_mean_size": 3.2}}}, {"quantity": "the energy of the change from the bare film, against free HF and H2O at 0 K, in eV for each (O replaced by 2 F)", "methods_and_checks": ["Single points, in VASP unless another code is named, on r²SCAN+rVV10 structures that the learned potential PET-MAD searched, at 0 K with static nuclei. One-shot HSE06 is HSE06's energy and levels on r²SCAN+rVV10's orbitals, without self-consistency. It hasn't been checked against measurements. A search with twice the effort, from another seed, found a lower form, by over 0.02 J/m², in 3 of 34 films with an ending or moved ions that keep their phase. The largest gain was 0.09 J/m², or 8% of their mean surface energy. The records give the forms so found, but a film with no such start may have missed as much."], "members": [{"member": "n = 1", "r²SCAN+rVV10": -2.656, "r²SCAN": -2.593, "PBEsol": -2.315, "LDA": -2.539, "one-shot HSE06": -2.389, "HSE06": -2.391}, {"member": "n = 2", "note": "It lies on another cut of the crystal than the one that breaks the fewest bonds, on which it ended higher or left its phase. Like films may lie on either cut, and a difference between them can be mainly due to that. The bare film that its change counts from lies on another cut of the crystal, so that change includes rearranging the film from one cut to the other.", "r²SCAN+rVV10": -2.994, "r²SCAN": -2.921, "PBEsol": -2.588, "LDA": -2.893, "one-shot HSE06": -2.69, "HSE06": -2.689}], "agreement": {"margin": 0.03, "all methods": {"on_each_member's_sign": {"agree": 2, "disagree": 0}, "on_each_pair's_order": {"agree": 1, "disagree": 0}}, "r²SCAN against r²SCAN+rVV10": {"on_each_member's_sign": {"agree": 2, "disagree": 0}, "on_each_pair's_order": {"agree": 1, "disagree": 0}, "mean_difference": 0.068, "mean_absolute_difference_as_percent_of_the_mean_size": 2.4, "mean_absolute_difference_in_changes_between_members_as_percent_of_their_mean_size": 3.0}, "PBEsol against r²SCAN+rVV10": {"on_each_member's_sign": {"agree": 2, "disagree": 0}, "on_each_pair's_order": {"agree": 1, "disagree": 0}, "mean_difference": 0.374, "mean_absolute_difference_as_percent_of_the_mean_size": 13.2, "mean_absolute_difference_in_changes_between_members_as_percent_of_their_mean_size": 19.2}, "LDA against r²SCAN+rVV10": {"on_each_member's_sign": {"agree": 2, "disagree": 0}, "on_each_pair's_order": {"agree": 1, "disagree": 0}, "mean_difference": 0.109, "mean_absolute_difference_as_percent_of_the_mean_size": 3.9, "mean_absolute_difference_in_changes_between_members_as_percent_of_their_mean_size": 4.7}, "one-shot HSE06 against r²SCAN+rVV10": {"on_each_member's_sign": {"agree": 2, "disagree": 0}, "on_each_pair's_order": {"agree": 1, "disagree": 0}, "mean_difference": 0.286, "mean_absolute_difference_as_percent_of_the_mean_size": 10.1, "mean_absolute_difference_in_changes_between_members_as_percent_of_their_mean_size": 10.9}, "HSE06 against r²SCAN+rVV10": {"on_each_member's_sign": {"agree": 2, "disagree": 0}, "on_each_pair's_order": {"agree": 1, "disagree": 0}, "mean_difference": 0.285, "mean_absolute_difference_as_percent_of_the_mean_size": 10.1, "mean_absolute_difference_in_changes_between_members_as_percent_of_their_mean_size": 11.8}}}, {"quantity": "the mean surface stress, in N/m", "methods_and_checks": ["Single points, in VASP unless another code is named, on r²SCAN+rVV10 structures that the learned potential PET-MAD searched, at 0 K with static nuclei. One-shot HSE06 is HSE06's energy and levels on r²SCAN+rVV10's orbitals, without self-consistency. It hasn't been checked against measurements. A search with twice the effort, from another seed, found a lower form, by over 0.02 J/m², in 3 of 34 films with an ending or moved ions that keep their phase. The largest gain was 0.09 J/m², or 8% of their mean surface energy. The records give the forms so found, but a film with no such start may have missed as much."], "members": [{"member": "n = 1", "r²SCAN+rVV10": 0.68}, {"member": "n = 2", "note": "It lies on another cut of the crystal than the one that breaks the fewest bonds, on which it ended higher or left its phase. Like films may lie on either cut, and a difference between them can be mainly due to that. The bare film that its change counts from lies on another cut of the crystal, so that change includes rearranging the film from one cut to the other.", "r²SCAN+rVV10": 0.76}]}]}